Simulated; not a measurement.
{"formula": "Pb2CdO2Cl2", "space_group": "C2/m", "property": "Seebeck coefficient against doping and temperature", "of": {"carriers": "electrons"}, "method": {"name": "Boltzmann equation at a constant relaxation time, on r²SCAN's bands with spin–orbit coupling and without rVV10", "program": "The DFT code and BoltzTraP2 26.3.1", "known_error": "In our only tests with gaps over 1 eV in r²SCAN, on three oxides and TiCoSb, whose gaps reach 2.2 eV, it fell short of all 14 measured coefficients, typically by a third."}, "notes": ["BoltzTraP2 interpolated the bands from 286 k-points that symmetry leaves distinct, and misses further points near the edges by about 1 meV.", "Each mass is that of one parabolic band with as many electrons and the same conductivity or Seebeck coefficient.", "The values without an axis are for grains of all orientations side by side. In so low a symmetry the axes are the conductivity's principal ones, which are found anew at each doping and temperature.", "While one sign of carrier conducts, the coefficient depends on how the relaxation time changes with energy, and not on its length. The second set of values has scattering in proportion to the density of states, which in doped crystals missed measurements by more, nearly always falling short, and sometimes had the wrong sign.", "The highest power factor is sought among the dopings of 10¹⁷ to 10²¹ per cm³ that give the coefficient the carriers' own sign, and leave the Fermi level within 0.5 eV of the gap.", "Doping only moves the Fermi level in the static crystal's bands, which is crude at 10²¹ per cm³. Phonon drag and polarons are left out, and whether the crystal can be so doped or so heated isn't calculated.", "The remaining notes are on the crystal's structure and ground state.", "The gap in r²SCAN+rVV10 is typically 20 to 30% too narrow, by our tests.", "With spin–orbit coupling a gap in r²SCAN+rVV10 is usually too narrow, so it needn't be nearer the real one than the gap without."], "structure": {"cell": {"a": 12.288, "b": 3.807, "c": 7.677, "beta": 123.52}, "sites": [["Pb", "4i", 0.183, 0, 0.7587], ["Cd", "2a", 0, 0, 0], ["O", "4i", 0.1947, 0, 0.0688], ["Cl", "4i", 0.432, 0, 0.7014]], "relaxed_in": "r²SCAN+rVV10", "starting_structure": "a calculated one from the Materials Project"}, "values": {"net_doping_per_cm3": [1e+18, 1e+19, 1e+20, 1e+21], "seebeck_coefficient_microvolt_per_K": {"300 K": [-488, -293, -120, -23], "600 K": [-578, -380, -191, -47], "900 K": [-627, -429, -235, -75]}, "seebeck_coefficient_with_scattering_by_density_of_states_microvolt_per_K": {"300 K": [-432, -240, -83, -16], "600 K": [-528, -331, -150, -29], "900 K": [-582, -384, -195, -39]}, "seebeck_coefficient_by_axis_microvolt_per_K": {"best conducting": {"300 K": [-493, -298, -126, -24], "600 K": [-585, -388, -198, -48], "900 K": [-634, -436, -242, -75]}, "second": {"300 K": [-491, -296, -122, -22], "600 K": [-579, -381, -191, -46], "900 K": [-627, -429, -235, -73]}, "third": {"300 K": [-466, -271, -95, -15], "600 K": [-542, -344, -154, -42], "900 K": [-590, -392, -200, -90]}}, "conductivity_over_relaxation_time_1e18_per_ohm_m_s": {"300 K": [0.048, 0.48, 4.5, 33], "600 K": [0.044, 0.44, 4.2, 33], "900 K": [0.041, 0.4, 3.9, 32]}, "conductivity_over_relaxation_time_by_axis_1e18_per_ohm_m_s": {"best conducting": {"300 K": [0.071, 0.71, 6.9, 58], "600 K": [0.068, 0.68, 6.7, 57], "900 K": [0.065, 0.65, 6.4, 55]}, "second": {"300 K": [0.052, 0.52, 5.0, 36], "600 K": [0.048, 0.48, 4.6, 36], "900 K": [0.044, 0.44, 4.3, 34]}, "third": {"300 K": [0.022, 0.22, 1.7, 5.7], "600 K": [0.016, 0.16, 1.4, 5.8], "900 K": [0.012, 0.12, 1.1, 6.1]}}, "fermi_level_above_the_conduction_band_bottom_eV": {"300 K": [-0.08, -0.02, 0.07, 0.34], "600 K": [-0.22, -0.1, 0.04, 0.34], "900 K": [-0.38, -0.2, -0.01, 0.32]}, "conductivity_mass_in_electron_masses": {"300 K": [0.58, 0.59, 0.62, 0.84], "600 K": [0.64, 0.64, 0.67, 0.86], "900 K": [0.69, 0.7, 0.72, 0.89]}, "seebeck_mass_in_electron_masses": {"300 K": [0.96, 0.96, 0.98, 0.75], "600 K": [0.96, 0.96, 0.96, 0.79], "900 K": [0.94, 0.94, 0.93, 0.86]}, "highest_power_factor_over_relaxation_time_1e10_W_per_m_K2_s": {"300 K": 6.7, "600 K": 16, "900 K": 25}, "doping_at_that_power_factor_per_cm3": {"300 K": 7e+19, "600 K": 2e+20, "900 K": 3e+20}, "seebeck_coefficient_at_that_power_factor_microvolt_per_K": {"300 K": -140, "600 K": -151, "900 K": -160}, "gap_of_these_bands_eV": 2.62}, "ground_state": {"method": "r²SCAN+rVV10", "program": "dft", "energy_above_hull_meV_per_atom": 0, "magnetic_order": "none"}, "notes_on_the_results": {"notes": ["The bands have a gap of 2.62 eV, against a gap of 2.77 eV without spin–orbit coupling.", "Within 0.3 eV of their bottom, the conduction bands have minima at a point near k = (1.09, 0, −0.36) (2 valleys). Here k is in the reciprocal axes of the conventional cell. Valleys with a barrier of under 15 meV between them count as one."]}, "run_times": {"this_property": ["r²SCAN single point, 2 runs (7 atoms): 7 s (60 k-points) and 13 s (240 k-points) on 4 vCPUs (AMD EPYC).", "r²SCAN single point with band energies, 2 runs (7 atoms, 60 k-points): 7 s (bands at 18 k-points) and 14 s (bands at 112 k-points) on 4 vCPUs (AMD EPYC).", "r²SCAN+SOC single point with band energies, 3 runs (7 atoms, 60 k-points): from 11 s (bands at 72 k-points) to 17 s (bands at 144 k-points) on 16 vCPUs (AMD EPYC), summing to 41 s.", "BoltzTraP2, band interpolation and Boltzmann transport (7 atoms, 5 bands, 286 irreducible k-points): 8 s on 4 vCPUs (AMD EPYC).", "BoltzTraP2, band interpolation and search for valleys (7 atoms, 5 bands, 286 irreducible k-points): 5 s on 4 vCPUs (AMD EPYC).", "Together these used 15 vCPU-minutes."]}}